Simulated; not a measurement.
{"formula": "ZrNBr", "space_group": "R-3m", "property": "effective masses", "method": {"name": "r²SCAN+rVV10 without spin–orbit coupling or phonons, as the bare bands' conductivity masses, averaged over each edge's carriers at 300 K", "program": "The DFT code and BoltzTraP2 26.3.1", "known_error": "In our tests against HSE06 with spin–orbit coupling, r²SCAN's mean masses were 8% off for the electrons of 12 semiconductors and 13% off for the holes of nine, which were mostly too light."}, "notes": ["A carrier's mass is the harmonic mean over directions.", "The distance to the next band is the least at one k-point, among the states within 0.1 eV of the edge.", "Values are capped at 50 mₑ. A heavier mass is only rough, and the interpolation's noise can make it far too light.", "Coordinates of k are in the reciprocal axes of the conventional cell.", "The remaining notes are on the crystal's structure and ground state.", "The gap in r²SCAN+rVV10 is typically 20 to 30% too narrow, by our tests."], "values": {"electron_mass_mₑ": 0.81, "electron_masses_by_direction_mₑ": {"in the ab plane": 0.54, "along c": "over 50"}, "electron_density_of_states_mass_mₑ": 2.8, "effective_density_of_conduction_states_at_300_K_per_cm3": 1.2e+20, "conduction_bottom_at": "near k = (0.33, 0.33, 0.5)", "distance_to_the_next_conduction_band_eV": 1.12, "hole_mass_mₑ": 1.0, "hole_masses_by_direction_mₑ": {"in the ab plane": 1.5, "along c": 0.62}, "hole_density_of_states_mass_mₑ": 1.1, "effective_density_of_valence_states_at_300_K_per_cm3": 3.1e+19, "valence_top_at": "Γ", "distance_to_the_next_valence_band_eV": 0.77}, "structure": {"cell": {"a": 3.641, "c": 29.342}, "sites": [["Zr", "6c", 0, 0, 0.1224], ["N", "6c", 0, 0, 0.1961], ["Br", "6c", 0, 0, 0.3884]], "relaxed_in": "r²SCAN+rVV10", "starting_structure": "a calculated one from the Materials Project"}, "ground_state": {"method": "r²SCAN+rVV10", "program": "dft", "energy_above_hull_meV_per_atom": 0, "magnetic_order": "none"}, "notes_on_the_results": {"notes": ["Electrons, whose edge lies at a point near k = (0.33, 0.33, 0.5): 0.54 mₑ in the ab plane and 79 along c, with a harmonic mean of 0.81. Their density-of-states mass, with all bands and valleys, is 2.82 mₑ. At the edge's own wavevector, the next band lies 1.17 eV higher. Among the states within 0.1 eV of the edge, that vertical distance falls to about 1.12 eV."]}, "run_times": {"this_property": ["r²SCAN+rVV10 single point with band energies, 3 runs (6 atoms, 100 k-points): from 6 s (bands at 1 k-point) to 13 s (bands at 176 k-points) on 4 vCPUs (AMD EPYC), summing to 28 s.", "r²SCAN+rVV10 single point with band energies, 3 runs (6 atoms, 100 k-points): from 5 s (bands at 249 k-points) to 6 s (bands at 320 k-points) on 16 vCPUs (AMD EPYC), summing to 17 s.", "BoltzTraP2, band interpolation and Boltzmann transport (6 atoms, 2 bands, 451 irreducible k-points): 5 s on 4 vCPUs (AMD EPYC).", "Together these used 6.7 vCPU-minutes."]}}